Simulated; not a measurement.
{"formula": "Y2Ni17", "space_group": "R-3m", "property": "orbital make-up of the electronic states", "method": {"name": "r²SCAN, with Löwdin's projections of the states", "program": "our DFT code", "known_error": "In our tests on 61 crystals, our DFT code and VASP agreed within 0.05 eV on a centre and 1 point on a share nine times in ten, but another choice of orbitals often changes a share by 10 to 60% of itself, and typically moves a centre by 0.1 eV, or by 0.3 for an early metal's d and 0.7 for a metal's p."}, "notes": ["Our DFT code projects the states on free atoms' orbitals, made orthogonal by Löwdin's method, and our own script averages over energy, so counts and shares are approximate.", "A shell's centre is the mean energy of the middle 80% of its filled states, over all its element's atoms, and its marks are the means around their 10% and 90% points. Its count includes its share of the bonds, so a formally empty shell has one too.", "Energies are from the Fermi level, and states are counted down to −12 eV, or −17 for Y 4d. A shell may have gaps between its marks, so its centre is a mean and needn't be a level. Weight in a distant band can pull a mark far out, and the centre too.", "Densities of states are of both spins, and are converged to about 5%, except beside narrow peaks and in dips. Those at the Fermi level are averaged over about 0.1 eV, so beside a steep edge they take in its tail.", "The rest of the states lies in shells that aren't named, such as most elements' outer s, or in no orbital, as between the atoms. Most metals' empty p shells aren't projected on, so their neighbours' counts and shares take in part of that weight.", "The d shell of Y is wide enough to take in part of the neighbours' states, so its weight in the filled states and at the Fermi level can be too high.", "The remaining notes are on the crystal's structure and ground state.", "r²SCAN can give a metal moments that are too large, or that the real one lacks, and can choose the wrong order."], "values": {"filled_shells": {"Y 4d": {"electrons_per_atom": 2.3, "centre_eV": -2.89, "lower_mark_eV": -5.3, "upper_mark_eV": -0.9}, "Ni 3d": {"electrons_per_atom": 8.8, "centre_eV": -2.18, "lower_mark_eV": -4.0, "upper_mark_eV": -0.7}}, "states_at_the_fermi_level_per_eV_per_atom": 1.04, "mean_states_per_eV_per_atom_in_ranges_from_the_fermi_level": {"−1.5 to 0 eV": 1.94, "−0.3 to 0 eV": 1.0, "0 to 0.3 eV": 1.07, "0 to 1.5 eV": 0.63}, "shares_at_the_fermi_level_percent": {"Ni 3d": 90, "Y 4d": 2, "the rest": 8}, "states_at_the_fermi_level_per_eV_per_atom_of_its_element": {"Y 4d": 0.22, "Ni 3d": 1.04}}, "structure": {"cell": {"a": 8.222, "c": 11.936}, "sites": [["Y", "6c", 0, 0, 0.3404], ["Ni", "6c", 0, 0, 0.0984], ["Ni", "9d", 0.5, 0, 0.5], ["Ni", "18f", 0.2913, 0, 0], ["Ni", "18h", 0.1662, 0.8338, 0.1786]], "relaxed_in": "r²SCAN", "starting_structure": "a calculated one from the Alexandria database"}, "ground_state": {"method": "r²SCAN", "program": "our DFT code", "energy_above_hull_meV_per_atom": 16, "magnetic_order": "ferromagnetic"}, "notes_on_the_results": {"notes": ["Within 1.5 eV of the Fermi level the density of states, per eV and atom and averaged over about 0.1 eV, is highest (2.74) at −1.10 eV. Within 1.5 eV of the Fermi level it is lowest (0.37) at +1.00 eV."]}, "run_times": {"this_property": ["Our DFT code, r²SCAN single point with density of states (19 atoms, 6×6×6 k-mesh, 11×11×11 k-mesh for the density of states, spin-polarised): 3.5 min on 16 vCPUs (Intel Xeon)."]}}